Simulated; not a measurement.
{"formula": "K2FeP2O7", "space_group": "P-42_1m", "property": "Bader charges", "method": {"name": "r²SCAN+U (U = 2.5 eV on Fe), with Bader's analysis of the density", "program": "our DFT code", "known_error": "In our tests on over 100 crystals, our DFT code's and VASP's mean charges of an element differed by 0.01 e in the median, and by about 0.3 e at most, in perchlorates, where our DFT code's match a calculation with all the electrons."}, "notes": ["Sites are numbered by element in the order of the structure's list, and are given only where an element's atoms differ by 0.05 e or more.", "A Bader charge is not an oxidation state: in a salt it's usually smaller, and in an alloy it also counts how the atoms share the space.", "Our own script averages the atoms' charges, and gives any maximum of the density on a bond between two like atoms of a non-metal or metalloid to those atoms.", "The remaining notes are on the crystal's structure and ground state.", "In our tests on oxides, the gap in r²SCAN with a U missed measured ones by 0.5 eV on average, and was about as often too wide as too narrow.", "r²SCAN+U can choose the wrong magnetic order, or give one to a crystal that really has none."], "caution": "The crystal's structure or ground state is in some doubt; see the notes after the results.", "values": {"mean_charges_e": {"K": 0.89, "Fe": 1.5, "P": 3.86, "O": -1.57}, "charges_of_unlike_sites_e": {"O1": -1.63, "O2": -1.57, "O3": -1.55}, "mean_basin_volumes_Å3": {"K": 19.4, "Fe": 13.0, "P": 3.0, "O": 17.1}}, "structure": {"cell": {"a": 8.118, "c": 5.511}, "sites": [["K", "4e", 0.1656, 0.6656, 0.4897], ["Fe", "2a", 0, 0, 0], ["P", "4e", 0.3665, 0.8665, 0.0389], ["O", "2c", 0, 0.5, 0.863], ["O", "4e", 0.3643, 0.8643, 0.7675], ["O", "8f", 0.0763, 0.2068, 0.8385]], "relaxed_in": "r²SCAN+U (U = 2.5 eV on Fe)", "starting_structure": "a measured one from the Crystallography Open Database"}, "ground_state": {"method": "r²SCAN+U", "program": "our DFT code", "energy_above_hull_meV_per_atom": 0, "magnetic_order": "antiferromagnetic"}, "notes_on_the_results": {"notes": ["The basins leave out 2% of the cell, where the density is under 0.001 electrons per bohr³.", "The remaining notes are on the crystal's structure and ground state.", "Learned potentials relaxed some other structures of this formula and put them higher, and DFT didn't calculate them, so one may still be lower."]}, "run_times": {"this_property": ["Our DFT code, r²SCAN+U single point with Bader charges (24 atoms, 175 k-points, spin-polarised): 45 s on 16 vCPUs (AMD EPYC)."]}}